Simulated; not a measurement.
{"formula": "PdPtAgAu", "space_group": "R3m", "property": "orbital make-up of the electronic states", "method": {"name": "r²SCAN, with Löwdin's projections of the states", "program": "our DFT code", "known_error": "In our tests on 61 crystals, our DFT code and VASP agreed within 0.05 eV on a centre and 1 point on a share nine times in ten, but another choice of orbitals often changes a share by 10 to 60% of itself, and typically moves a centre by 0.1 eV, or by 0.3 for an early metal's d and 0.7 for a metal's p."}, "notes": ["Our DFT code projects the states on free atoms' orbitals, made orthogonal by Löwdin's method, and our own script averages over energy, so counts and shares are approximate.", "A shell's centre is the mean energy of the middle 80% of its filled states, over all its element's atoms, and its marks are the means around their 10% and 90% points. Its count includes its share of the bonds, so a formally empty shell has one too.", "Energies are from the Fermi level, and states are counted down to −12 eV. A shell may have gaps between its marks, so its centre is a mean and needn't be a level. Weight in a distant band can pull a mark far out, and the centre too.", "Densities of states are of both spins, and are converged to about 5%, except beside narrow peaks and in dips. Those at the Fermi level are averaged over about 0.1 eV, so beside a steep edge they take in its tail.", "The rest of the states lies in shells that aren't named, such as most elements' outer s, or in no orbital, as between the atoms. Most metals' empty p shells aren't projected on, so their neighbours' counts and shares take in part of that weight.", "These states are calculated without spin–orbit coupling, which would split Au 5d and Pt 5d."], "values": {"filled_shells": {"Pd 4d": {"electrons_per_atom": 9.3, "centre_eV": -2.17, "lower_mark_eV": -4.5, "upper_mark_eV": -0.4}, "Pt 5d": {"electrons_per_atom": 9.0, "centre_eV": -2.8, "lower_mark_eV": -5.3, "upper_mark_eV": -0.5}, "Ag 4d": {"electrons_per_atom": 9.9, "centre_eV": -4.54, "lower_mark_eV": -6.1, "upper_mark_eV": -2.7}, "Au 5d": {"electrons_per_atom": 9.7, "centre_eV": -4.26, "lower_mark_eV": -6.3, "upper_mark_eV": -2.0}}, "states_at_the_fermi_level_per_eV_per_atom": 0.63, "mean_states_per_eV_per_atom_in_ranges_from_the_fermi_level": {"−1.5 to 0 eV": 1.2, "−0.3 to 0 eV": 1.16, "0 to 0.3 eV": 0.47, "0 to 1.5 eV": 0.33}, "shares_at_the_fermi_level_percent": {"Pd 4d": 47, "Pt 5d": 33, "Au 5d": 3, "Ag 4d": 2, "the rest": 15}, "states_at_the_fermi_level_per_eV_per_atom_of_its_element": {"Pd 4d": 1.17, "Pt 5d": 0.82, "Ag 4d": 0.043, "Au 5d": 0.085}}, "structure": {"cell": {"a": 2.809, "c": 28.336}, "sites": [["Pd", "3a", 0, 0, 0], ["Pt", "3a", 0, 0, 0.4145], ["Ag", "3a", 0, 0, 0.8307], ["Au", "3a", 0, 0, 0.2501]], "relaxed_in": "r²SCAN", "starting_structure": "a calculated one from the Alexandria database"}, "ground_state": {"method": "r²SCAN", "program": "our DFT code", "energy_above_hull_meV_per_atom": 55, "magnetic_order": "none"}, "notes_on_the_results": {"notes": ["Within 1.5 eV of the Fermi level the density of states, per eV and atom and averaged over about 0.1 eV, is highest (1.63) at −0.30 eV. Within 1.5 eV of the Fermi level it is lowest (0.28) at +1.40 eV."]}, "run_times": {"this_property": ["Our DFT code, r²SCAN single point with density of states (4 atoms, 15×15×15 k-mesh, 27×27×27 k-mesh for the density of states): 43 s on 16 vCPUs (AMD EPYC)."]}}